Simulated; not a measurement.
{"formula": "Cm5Nb2O12", "space_group": "C2/m", "property": "refractive index and optical absorption", "method": {"name": "r²SCAN by independent particles, moved to HSE06's gap, without excitons, local fields, phonons or spin–orbit coupling", "program": "dft", "known_error": "We have no test on magnets, and in our tests on 54 other crystals with direct gaps over 1.2 eV, it missed the refractive index measured below the gap by 3% on average."}, "notes": ["In a magnet one shift for all transitions is crude, and those within an ion's own shell, which colour many such crystals, are missing. Its magnetic order, with its orbitals, has less symmetry than the given structure, and so adds to any difference between polarisations. Domains, or warmth, would average that part out. With Cm, spin–orbit coupling could lower the edge by anything from almost nothing to about 1.2 eV, and no value from this spectrum is corrected for that. If p, d or f levels of Cm form a band edge, spin–orbit coupling mixes them, which can brighten a weak or forbidden transition, though not one that parity forbids, and can shrink the spread between polarisations. r²SCAN misplaces the f levels of Cm, so the transitions from or to them are unreliable.", "The onsets share the error of HSE06's gap. We have no test on such magnets, and in our tests on four magnetic dioxides of actinides HSE06 missed the measured gap by 0.3 eV on average.", "The remaining notes are on the crystal's structure and ground state.", "Nearly all the compounds of Cm from which the hull is built are copies of like elements' compounds, so a missing competing phase is likelier than usual.", "r²SCAN can choose the wrong magnetic order, or give one to a crystal that really has none."], "caution": "Some of these results are doubtful; see the notes after them.", "values": {"refractive_index_at_long_wavelengths": 2.27, "electronic_permittivity": 5.13, "refractive_index_at_589_nm": 2.08, "refractive_index_at_589_nm_by_polarisation": {"along b": 1.63, "along c": 2.23, "perpendicular to the bc plane": 2.31}, "birefringence_at_long_wavelengths": 0.245, "birefringence_at_589_nm": 0.683, "abbe_number": null, "onset_of_direct_absorption_at_1_per_μm_eV": 1.81, "onset_above_band_gap_eV": 0.22, "onset_of_direct_absorption_at_10_per_μm_eV": 1.91, "direct_absorption_at_589_nm_per_μm": 0.14, "efficiency_of_an_ideal_solar_cell_0.5_μm_thick_by_direct_absorption_percent": 11.5}, "structure": {"cell": {"a": 12.667, "b": 6.014, "c": 7.61, "beta": 107.48}, "sites": [["Cm", "2a", 0, 0, 0], ["Cm", "4i", 0.3042, 0, 0.139], ["Cm", "4i", 0.3082, 0, 0.6713], ["Nb", "4h", 0, 0.2348, 0.5], ["O", "4i", -0.0003, 0, 0.3093], ["O", "4i", 0.499, 0, 0.6801], ["O", "8j", 0.1549, 0.2509, 0.0762], ["O", "8j", 0.1614, 0.2622, 0.5812]], "relaxed_in": "r²SCAN", "starting_structure": "a guess, made by putting other elements into another crystal's structure, with its cell estimated from like compounds, by learned potentials and a fit to DFT's volumes"}, "ground_state": {"method": "r²SCAN", "program": "dft", "energy_above_hull_meV_per_atom": 1, "magnetic_order": "antiferromagnetic", "kind_of_order_is_decided_in_this_method": false}, "notes_on_the_results": {"notes": ["Every transition is moved up by 0.85 eV, which makes the least direct gap 1.81 eV, as in HSE06. The band gap in HSE06 is 1.59 eV, and without phonons nothing is absorbed between the two.", "The transition across r²SCAN's least direct gap is weak: its Kane energy 2|p|²/m is 0.11 eV, as a mean over polarisations. No transition at that point up to 3.0 eV higher has a mean Kane energy of 1 eV. But absorption is strong just above that gap, so the transition across the least direct gap doesn't describe the edge.", "Some polarisation reaches 1 per μm at 1.81 eV, but from 2.10 to 2.90 eV none does, and only at 3.44 eV do they all. The first polarisation lies along b and the last at 42° from a, 50° apart. In between, the strongest absorption falls back to 0.03 per μm, at 2.14 eV.", "Up to 9 eV, the mean ε₂, smoothed by 0.1 eV, has peaks of 1.9 at 1.9 eV, 3.5 at 3.1 eV and 4.5 at 7.0 eV.", "Light of 589 nm lies above the direct gap, so the index there is the real part of a complex one, which we haven't tested and which can change fast with the wavelength. The mean index doesn't rise from 656 nm to 486, where it is 2.52 and 2.38, so it has no Abbe number.", "Sunlight (AM1.5G) offers 25.7 mA/cm² above the band gap of 1.59 eV, of which a film 500 nm thick on a mirror, with no reflection at its front, absorbs 9.8 by direct transitions. With only the radiative loss of a perfect absorber with that gap, a film's efficiency would be 11.5%.", "A weaker band lies below the main absorption, and the onset at 1 per μm may be either's.", "The remaining notes are on the crystal's structure and ground state.", "The magnetic order is undecided, since the lowest states are too close to rank with confidence.", "The gap depends on the order: in r²SCAN and on the same k-points, another state, with a net moment of 6.0 μB per formula unit, has a gap that is 0.19 eV narrower.", "At its size, the gap in r²SCAN is typically 20 to 40% too narrow, by our tests, and can be under half the real one."]}, "run_times": {"this_property": ["HSE06 single point with band energies (38 atoms, 18 k-points, bands at 6 k-points, spin-polarised): 21 min on 32 vCPUs (Intel Xeon).", "r²SCAN single point with independent-particle optics, 2 runs (38 atoms, 90 k-points, spin-polarised): 5.5 min (1 k-point for the optics, 189 empty bands) and 3.0 h (257 empty bands, k·p interpolation between the k-points) on 16 vCPUs (Intel Xeon).", "Together these used 61 vCPU-hours."]}}